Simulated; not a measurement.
{"formula": "C6H8N2O2", "space_group": "P2_1/c", "property": "relaxed structure and formation energy", "method": {"name": "r²SCAN+rVV10", "program": "dft", "known_error": "On molecular and organic crystals with hydrogen in our tests, none with a Hubbard U, it put 14 formation energies 0.1 eV per atom below their measured enthalpies, and made volumes 5% too small, on average. Its competing phases and elements may have used any of our builds. Put on one zero, their energies agreed within 0.13 meV per atom in nine of ten, but about one magnetic run in fifty ended in another state."}, "notes": ["DFT took every step of the relaxation. No distortion of lower symmetry was looked for, except any that an order of spins or orbitals brings, so the crystal may be unstable against one.", "The hull is built from a list of measured and predicted phases of these elements, in the same method. Most of those were relaxed by a learned potential and then loosely by DFT, which in a few left the potential's cell as it was.", "The formation energy leaves out zero-point energy, which matters with so much hydrogen.", "The cohesive energy is relative to free atoms, and not to free molecules.", "An organic compound can lie far above the hull and still keep, since its bonds change only over high barriers.", "The groups are judged by their atoms' distances, and leave out bonds to metals.", "A label such as C1 counts that element's sites, in the structure's order.", "The formation energy is relative to graphite, H₂ molecules, O₂ molecules and N₂ molecules.", "In a crystal of molecules, the gap in r²SCAN+rVV10 was typically 35 to 45% narrower than by G₀W₀ in our tests."], "values": {"formation_energy_eV_per_atom": -0.116, "energy_above_hull_meV_per_atom": 370, "cohesive_energy_eV_per_atom": 4.57, "band_gap_eV": 2.35, "gap_is_direct": false, "least_direct_gap_eV": 2.46, "density_g_per_cm3": 1.56, "volume_Å3_per_atom": 8.3, "magnetic_order": "none", "covalent_groups_of_non_metals_per_formula_unit": {"C6H8N2O2": 1}, "dimensions_of_bonding": 0, "is_polar": false, "nearest_neighbours_Å": {"C–H": 1.08, "O–N": 1.29, "C–N": 1.36}, "neighbours": {"C1": "1 N at 1.37 Å and 2 C at 1.37 and 1.48 Å", "C2": "3 H at 1.09 Å and 1 C at 1.48 Å", "C3": "1 H at 1.08 Å, 1 N at 1.36 Å and 1 C at 1.37 Å (N–C–C 122°)", "H1, H2, H3 and H4": "1 C at 1.08 to 1.09 Å", "O": "1 N at 1.29 Å", "N": "1 O at 1.29 Å and 2 C at 1.36 and 1.37 Å"}, "lowest_mixture_of_other_formulas": [{"formula": "NH3·H2O", "space_group": "Pbca", "share_of_atoms": 0.389, "formation_energy_eV_per_atom": -0.675}, {"formula": "NH4CH2O2N", "space_group": "Ibam", "share_of_atoms": 0.306, "formation_energy_eV_per_atom": -0.731, "structure_is_from": "the Materials Project"}, {"formula": "C", "share_of_atoms": 0.306}], "energy_above_that_mixture_meV_per_atom": 370}, "measured": ["Measured at 173 K: a = 3.997 Å, b = 8.918 Å, c = 8.925 Å and β = 102.20° (Brown and Knaust, Acta Crystallographica E, 2009; COD 2224536). The relaxed volume is 3.9% smaller. In the measured cell, the relaxed fractional coordinates put every atom but H within 0.07 Å of its measured place, and every H within 0.23 Å. A measured place of H is often rough, above all where it was found with X-rays, which hardly see H and put it too near the atom that it is bonded to.", "Measured: volume 9.13 Å³/atom (100 K, diffraction).", "Measured: volume 8.64 Å³/atom (173 K, diffraction)."], "structure": {"cell": {"a": 3.888, "b": 8.848, "c": 8.866, "beta": 101.55}, "sites": [["C", "4e", 0.0715, 0.1523, 0.0071], ["C", "4e", 0.1512, 0.1845, 0.521], ["C", "4e", 0.1836, 0.5924, 0.607], ["H", "4e", 0.0151, 0.6234, 0.0725], ["H", "4e", 0.1099, 0.142, 0.6319], ["H", "4e", 0.3402, 0.6637, 0.694], ["H", "4e", 0.4258, 0.1627, 0.5173], ["O", "4e", 0.4962, 0.6099, 0.2777], ["N", "4e", 0.2592, 0.0575, 0.1154]], "relaxed_in": "r²SCAN+rVV10", "before_relaxation": {"source": "a measured one from the Crystallography Open Database", "space_group": "P2_1/c", "cell": {"a": 3.997, "b": 8.918, "c": 8.925, "beta": 102.2}, "sites": [["C", "4e", 0.0645, 0.1517, 0.0053], ["C", "4e", 0.1364, 0.1847, 0.5166], ["C", "4e", 0.1882, 0.5903, 0.6064], ["H", "4e", 0.0238, 0.632, 0.0647], ["H", "4e", 0.109, 0.1478, 0.6168], ["H", "4e", 0.3194, 0.6543, 0.6816], ["H", "4e", 0.3714, 0.1662, 0.5052], ["O", "4e", 0.4986, 0.6134, 0.2819], ["N", "4e", 0.2564, 0.0594, 0.1126]]}}, "notes_on_the_results": {"notes": ["The strongest bonds, judged by their lengths, form separate C₆H₈O₂N₂ groups, and the shortest contact between those is H–O at 2.18 Å. Between atoms other than H it is C–O at 3.16 Å.", "Started from a learned potential's guess instead, DFT ends with 36 of the 36 atoms over 0.15 Å from the places that are given, by up to 1.03 Å for H, in a cell that is strained by up to 31%. That is 97 meV higher for all 36 atoms together, though on another k-mesh.", "Another structure of this formula, a measured one (COD 7052009) in space group P-1, made of separate C₆H₈O₂N₂ molecules whose atoms are bonded differently, lies 255 meV per atom below the crystal. That structure has a formation energy of −0.371 eV per atom and 8.3 Å³ per atom, and is listed with 36 atoms in its primitive cell. On its own mesh of k-points, that structure's gap is 3.6 eV in r²SCAN+rVV10.", "No moments survive from a start with parallel spins.", "The band gap is indirect, from the zone-boundary point k = (0.5, 0, 0) to a point near k = (0.26, 0, −0.38). The least direct gap lies at a point near k = (0.47, 0, −0.33). Here k is in the reciprocal axes of the conventional cell."]}, "run_times": {"relaxation_and_ground_state": ["The learned potential PET-MAD, first guess at the structure, which DFT may not use (36 atoms): 34 s on 4 vCPUs (AMD EPYC).", "r²SCAN+rVV10 single point, 2 runs (36 atoms, spin-polarised): 8 s (36 k-points) and 8 s (45 k-points) on 16 vCPUs.", "r²SCAN+rVV10 relaxation, 7 runs (36 atoms): from 6 s (36 k-points, 2 steps) to 25 s (36 k-points, 15 steps) on 16 vCPUs (AMD EPYC), summing to 85 s.", "r²SCAN+rVV10 single point with band energies, 3 runs (36 atoms, 45 k-points): from 6 s (bands at 20 k-points) to 11 s (bands at 77 k-points) on 16 vCPUs (AMD EPYC), summing to 26 s.", "Together these used 36 vCPU-minutes."]}}